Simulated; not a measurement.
{"formula": "BaSrZn10", "space_group": "Pmmm", "property": "plasma frequency and Fermi velocity", "method": {"name": "r²SCAN", "program": "The DFT code and BoltzTraP2 26.3.1", "known_error": "In our tests on 28 metals, its plasma frequencies missed the measured ones by 13% in the median and were mostly too high, most of all in the magnets Fe and FeSn, at 1.7 and 2.6 times the measured."}, "notes": ["BoltzTraP2 interpolated the bands from 2796 irreducible k-points. The sums over the Fermi surface are at 300 K, without spin–orbit coupling. The plasma frequency is Drude's, unscreened. All electrons are taken to have one mean free path λ, which isn't calculated. Correlations that make electrons heavier are left out."], "values": {"plasma_frequency_eV": 5.07, "rms_fermi_velocity_1e5_m_per_s": 7.24, "resistivity_times_mean_free_path_1e-16_ohm_m2": 15.0, "lowest_plasma_frequency_eV": 4.15, "highest_plasma_frequency_eV": 6.17, "resistivity_times_mean_free_path_along_best_axis_1e-16_ohm_m2": 10.7, "resistivity_times_mean_free_path_along_worst_axis_1e-16_ohm_m2": 20.2}, "structure": {"cell": {"a": 4.221, "b": 5.575, "c": 9.658}, "sites": [["Ba", "1a", 0, 0, 0], ["Sr", "1g", 0, 0.5, 0.5], ["Zn", "1d", 0.5, 0, 0.5], ["Zn", "1f", 0.5, 0.5, 0], ["Zn", "2q", 0, 0, 0.3391], ["Zn", "2r", 0, 0.5, 0.1733], ["Zn", "4v", 0.5, 0.2559, 0.2577]], "relaxed_in": "r²SCAN", "starting_structure": "a calculated one from the Alexandria database"}, "ground_state": {"method": "r²SCAN", "program": "dft", "energy_above_hull_meV_per_atom": 54, "magnetic_order": "none"}, "notes_on_the_results": {"notes": ["The plasma frequency is 6.17 eV along a, 4.69 along b and 4.15 along c, with a root mean square of 5.07. On their own k-mesh, these sums have 0.36 states per eV and atom at the Fermi level.", "The resistivity times λ is 10.7 × 10⁻¹⁶ Ω m² along a, 17.3 along b and 20.2 along c, with a harmonic mean of 15.0."]}, "run_times": {"this_property": ["r²SCAN single point with band energies, 13 runs (12 atoms, 210 k-points): from 12 s (bands at 72 k-points) to 29 s (bands at 699 k-points) on 16 vCPUs (AMD EPYC), summing to 4.5 min.", "BoltzTraP2, band interpolation and Boltzmann transport, 5 runs (12 atoms, 10 bands): from 9 s (408 irreducible k-points) to 61 s (2,796 irreducible k-points) on 4 vCPUs (AMD EPYC), summing to 1.8 min.", "Together these used 79 vCPU-minutes."]}}